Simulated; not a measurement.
{"formula": "Zr2Pd5Pt5", "space_group": "C2/m", "property": "Bader charges", "method": {"name": "r²SCAN, with Bader's analysis of the density", "program": "our DFT code", "known_error": "In our tests on over 100 crystals, our DFT code's and VASP's mean charges of an element differed by 0.01 e in the median, and by about 0.3 e at most, in perchlorates, where our DFT code's match a calculation with all the electrons."}, "notes": ["Sites are numbered by element in the order of the structure's list, and are given only where an element's atoms differ by 0.05 e or more.", "A Bader charge is not an oxidation state: in a salt it's usually smaller, and in an alloy it also counts how the atoms share the space.", "Our own script averages the atoms' charges, and gives any maximum of the density on a bond between two like atoms of a non-metal or metalloid to those atoms.", "Electrons between the atoms, as in an electride, count as an atom's unless the density has a maximum there.", "The values leave out spin–orbit coupling."], "structure": {"cell": {"a": 11.887, "b": 3.966, "c": 8.944, "beta": 115.59}, "sites": [["Zr", "4i", 0.0841, 0, 0.7527], ["Pd", "2a", 0, 0, 0], ["Pd", "4i", 0.168, 0, 0.5007], ["Pd", "4i", 0.2531, 0, 0.2528], ["Pt", "2d", 0, 0.5, 0.5], ["Pt", "4i", 0.334, 0, 0.996], ["Pt", "4i", 0.4177, 0, 0.7473]], "relaxed_in": "r²SCAN", "starting_structure": "a calculated one from the Alexandria database"}, "values": {"mean_charges_e": {"Zr": 1.91, "Pd": -0.17, "Pt": -0.59}, "charges_of_unlike_sites_e": {"Pd1": -0.12, "Pd2": -0.18, "Pd3": -0.19, "Pt1": -0.72, "Pt2": -0.6, "Pt3": -0.52}, "mean_basin_volumes_Å3": {"Zr": 11.7, "Pd": 15.4, "Pt": 18.0}}, "ground_state": {"method": "r²SCAN", "program": "our DFT code", "energy_above_hull_meV_per_atom": 18, "magnetic_order": "none"}, "run_times": {"this_property": ["Our DFT code, r²SCAN single point with Bader charges (12 atoms, 525 k-points): 35 s on 16 vCPUs (Intel Xeon)."]}}